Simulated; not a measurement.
{"material": "amorphous SiO₂/largely crystalline HfO₂ with an oxide layer of Sc, at 10.9×10¹⁴ cations/cm²", "family": "thinner and thicker dipole layers between amorphous silica and largely crystalline hafnia", "design": {"dopant": "Sc", "codopant": null, "share": 50, "cations": 12}, "added_cations_1e14_per_cm2": {"Sc": 10.88}, "method": "Learned potentials made this structure. NEP89 quenched the two films, and PET-MAD relaxed them, and then, with every mass set to 25 u, melted the middle of the stack at 5000 K, held it at 3200 K for 4.5 ps, cooled it to 1400 K in 9 ps and then to 100 K, and relaxed it. r²SCAN at 500 eV (PAW, Γ point, dipole correction) then relaxed it for up to 12 steps, towards 0.12 eV/Å. Atoms tagged 0 stayed where the potentials put them, and those tagged 2 moved as one body. The undoped stacks' and crystalline oxides' values were calculated beforehand in the DFT code, with the same PAW files. A threshold shift is the vacuum step of a blank, which is the same stack with a layer of HfO₂, less this stack's. The blank's layer has as many cations as this one. What HSE06 adds to the blank is taken from a blank with eight. No cell was tested for whether bonds still join the silica to the hafnia.", "check_against_measurements": "At this dose the method failed its check. With La, Al and Y, mean shifts from the blank were 0.37 V off, where predicting no shift gives 0.29, though the three came out in the measured order. From the stack with no layer, which wasn't the check's zero, they were 0.20 V off. The measured values were interpolated or scaled from other doses, and the other elements and quantities are unchecked at this one. Measured with Sc alone, in other stacks: −0.05 V for a whole film of its oxide, with fixed charge taken out (Adachi et al., ECS Transactions 11(4), 157, 2007).", "limits": "There is no silicon channel, gate metal or fixed charge, and the layer was put at the interface by hand. The potentials have no explicit long-range electrostatics. PET-MAD's energies favour large dipoles more than r²SCAN's do, so it probably exaggerates differences between layers. The slab's free faces can set its gap. The melt's height is fixed by an assumed volume for each oxide, which the added thickness mostly repeats.", "note": "This is one small glass. Its step scatters from glass to glass by 0.6 to 1.2 V, depending on the layer, so only the mean of many is a prediction. A state's shares are as the DFT code divides it among the atoms, and another division would give other shares.", "zero_of_the_shifts": "The blank only adds HfO₂ to HfO₂, which should shift nothing, yet its vacuum step lies 0.41 ± 0.05 V from that of the stack with no layer, for an unknown cause. So the zero of these shifts is unsure by about that much, and those from the blank were mostly more negative than the measured ones. This layer's mean shift is negative from the blank and positive from the stack with no layer, so the calculation doesn't show which way it moves a threshold.", "threshold_shift_of_all_cells_V": {"mean": -0.152, "standard_error": 0.078, "cells": 127, "mean_from_the_stack_with_no_layer": 0.263}, "r2SCAN": {"vacuum_step_hafnia_less_silica_eV": -0.741, "slab_gap_eV": 4.029, "highest_filled_state_shares": {"O": 0.96, "Si": 0.0, "Hf": 0.04, "Sc": 0.0}, "lowest_empty_state_shares": {"O": 0.29, "Si": 0.0, "Hf": 0.11, "Sc": 0.59}, "threshold_shift_V": -0.658, "largest_force_left_eV_per_angstrom": 0.086, "dopants": {"Sc": {"effective_coordination_number": 4.65, "oxygen_bond_angstrom": 2.051, "share_of_its_oxygens_on_Si": 0.37, "share_of_its_oxygens_on_Hf": 0.54}}, "Si_O_Si_bridges": 42, "oxygens_on_one_Si": 12, "O_O_bonds": 0}, "structure_from_the_learned_potentials": {"cell_angstrom": [10.5, 10.5, 30.0], "elements": "O Si O O O Si Si Si Si O O Si O O Si O O Si O O O Si O O O O O Si Si Si O O O O O Si O Si O Si O O O Si Si O O O Si Si O O Si O Si O O O O O O Si O O Si O O O O O O Si Hf O O Hf O Hf O Hf O O Hf O Hf O O O O O Hf Hf Hf O O Hf O O O Hf O Hf O Hf O O O O Hf Hf Hf Hf O Hf O O O Hf O O O O O Hf O Hf O O O O Hf O O O O Hf O O O O O Hf O O Sc Sc Sc O O Sc O O O Sc Sc Sc O O O O Sc Sc O O O Sc O O O O Sc Sc O O", "tags": "000101101000011110101101111000110100010111000001100111101000011001010111222211211122221111112221221122221111221112222112212122111112211121222211111111111111111111111111111111", "positions_angstrom": [[9.705, 2.914, 5.577], [5.353, 4.503, 6.988], [2.316, 9.972, 6.102], [6.102, 3.598, 10.903], [0.91, 6.389, 7.917], [8.877, 5.823, 12.39], [4.824, 8.692, 13.008], [0.956, 6.766, 6.318], [2.252, 8.635, 11.274], [6.154, 0.969, 8.183], [7.594, 1.298, 6.015], [10.492, 2.656, 8.727], [0.578, 3.699, 7.632], [7.609, 8.626, 10.413], [4.853, 2.624, 11.407], [1.775, 7.456, 10.255], [2.18, 10.045, 10.457], [9.18, 1.547, 6.353], [5.496, 9.989, 10.191], [6.654, 5.392, 6.608], [1.088, 3.755, 12.275], [1.339, 1.047, 16.724], [1.204, 1.643, 9.105], [9.342, 9.909, 13.04], [10.214, 6.14, 13.225], [5.185, 1.751, 12.698], [8.926, 4.196, 12.25], [7.882, 5.614, 7.614], [3.874, 9.891, 6.638], [2.011, 6.292, 9.103], [7.818, 6.372, 18.942], [6.341, 6.217, 10.246], [5.508, 2.968, 6.471], [2.534, 5.781, 12.868], [10.183, 0.298, 6.004], [0.75, 9.684, 6.567], [4.953, 0.424, 5.935], [7.674, 7.118, 9.925], [9.308, 1.839, 7.952], [2.383, 4.664, 11.675], [10.137, 10.421, 10.437], [3.64, 3.677, 11.746], [0.666, 5.363, 5.495], [6.073, 1.426, 6.617], [3.725, 6.947, 6.8], [9.153, 5.271, 6.769], [5.13, 4.514, 8.609], [2.09, 4.992, 10.092], [10.104, 3.268, 11.683], [10.303, 4.247, 6.31], [4.221, 5.457, 6.343], [10.028, 3.366, 10.084], [0.973, 0.078, 9.535], [7.78, 0.576, 11.257], [6.295, 4.661, 9.724], [3.804, 10.355, 8.202], [9.939, 1.791, 12.268], [2.442, 7.147, 5.864], [4.506, 8.368, 6.563], [0.769, 9.697, 8.2], [0.193, 8.203, 6.101], [6.786, 9.819, 11.105], [2.544, 10.447, 16.91], [7.91, 7.113, 8.264], [4.909, 0.551, 9.152], [3.802, 8.544, 11.786], [7.689, 4.542, 8.835], [4.398, 1.796, 10.057], [3.37, 6.848, 8.397], [6.249, 9.425, 12.601], [8.815, 6.474, 10.912], [9.327, 0.357, 11.763], [0.821, 6.44, 24.066], [0.812, 2.438, 22.498], [0.821, 4.964, 22.683], [4.319, 1.186, 24.079], [6.109, 8.578, 20.744], [2.32, 10.158, 19.005], [2.57, 5.29, 24.499], [0.842, 2.427, 20.337], [4.806, 5.922, 19.399], [7.758, 1.103, 18.021], [6.068, 3.85, 22.972], [6.071, 0.038, 24.505], [0.817, 1.183, 24.078], [7.817, 10.217, 22.684], [4.321, 10.06, 19.274], [2.655, 3.561, 20.931], [2.477, 8.901, 20.736], [9.581, 1.275, 20.174], [6.156, 6.111, 17.764], [4.448, 1.97, 20.442], [7.819, 6.439, 24.069], [4.315, 7.687, 22.491], [0.819, 10.218, 22.677], [9.535, 4.981, 19.292], [2.568, 2.48, 24.453], [7.814, 2.44, 22.493], [2.888, 8.039, 18.061], [1.654, 6.694, 16.962], [6.071, 7.73, 24.446], [7.818, 1.188, 24.077], [4.32, 10.215, 22.69], [2.569, 3.848, 22.977], [9.528, 3.674, 20.884], [1.006, 1.329, 18.353], [9.559, 8.932, 20.908], [8.139, 3.644, 18.698], [6.068, 9.101, 22.974], [9.568, 9.104, 22.963], [6.292, 10.071, 18.499], [3.046, 4.788, 19.381], [5.577, 10.161, 16.682], [4.319, 6.434, 24.074], [2.562, 7.732, 24.444], [9.561, 2.484, 24.455], [7.814, 7.689, 22.484], [0.716, 7.695, 20.321], [0.07, 6.604, 18.301], [9.57, 5.295, 24.497], [4.318, 4.963, 22.684], [2.37, 6.466, 20.209], [9.569, 7.735, 24.434], [4.236, 7.864, 19.959], [4.315, 2.436, 22.494], [2.567, 9.101, 22.969], [2.746, 7.362, 15.302], [6.01, 3.4, 20.852], [9.626, 6.409, 20.714], [8.172, 9.054, 18.654], [7.996, 7.794, 20.408], [9.57, 0.04, 24.494], [6.069, 5.288, 24.497], [0.127, 7.658, 15.829], [10.389, 0.418, 16.322], [7.753, 2.406, 20.229], [2.564, 0.038, 24.498], [0.518, 9.197, 18.853], [7.818, 4.967, 22.681], [0.821, 7.689, 22.48], [6.066, 2.481, 24.448], [9.567, 3.852, 22.978], [6.22, 1.0, 20.082], [1.367, 8.627, 12.606], [9.564, 0.213, 18.524], [1.744, 3.784, 14.552], [9.088, 7.824, 17.126], [2.884, 5.15, 17.403], [3.974, 2.933, 18.751], [9.264, 5.314, 15.147], [7.81, 6.102, 13.586], [5.878, 4.298, 17.086], [3.594, 4.207, 14.878], [4.112, 3.374, 16.697], [1.109, 7.303, 13.953], [6.937, 7.435, 14.809], [8.763, 3.625, 15.72], [5.327, 6.926, 15.98], [5.314, 7.197, 13.41], [7.54, 1.207, 14.941], [8.982, 10.449, 14.892], [7.29, 2.65, 16.585], [5.534, 8.078, 18.264], [7.934, 6.364, 16.348], [5.326, 2.154, 15.866], [4.039, 6.076, 14.477], [0.856, 5.215, 15.501], [2.468, 1.116, 20.432], [1.889, 2.32, 15.91], [8.087, 8.853, 15.636], [5.644, 0.858, 14.478], [4.16, 8.821, 16.47], [4.446, 9.513, 14.361], [0.893, 4.067, 19.122]]}, "structure_after_r2SCAN": {"cell_angstrom": [10.5, 10.5, 30.0], "elements": "O Si O O O Si Si Si Si O O Si O O Si O O Si O O O Si O O O O O Si Si Si O O O O O Si O Si O Si O O O Si Si O O O Si Si O O Si O Si O O O O O O Si O O Si O O O O O O Si Hf O O Hf O Hf O Hf O O Hf O Hf O O O O O Hf Hf Hf O O Hf O O O Hf O Hf O Hf O O O O Hf Hf Hf Hf O Hf O O O Hf O O O O O Hf O Hf O O O O Hf O O O O Hf O O O O O Hf O O Sc Sc Sc O O Sc O O O Sc Sc Sc O O O O Sc Sc O O O Sc O O O O Sc Sc O O", "tags": "000101101000011110101101111000110100010111000001100111101000011001010111222211211122221111112221221122221111221112222112212122111112211121222211111111111111111111111111111111", "positions_angstrom": [[9.705, 2.914, 5.577], [5.353, 4.503, 6.988], [2.316, 9.972, 6.102], [6.103, 3.563, 10.894], [0.91, 6.389, 7.917], [8.895, 5.768, 12.247], [4.754, 8.512, 12.841], [0.956, 6.766, 6.318], [2.251, 8.617, 11.202], [6.154, 0.969, 8.183], [7.594, 1.298, 6.015], [10.492, 2.656, 8.727], [0.578, 3.699, 7.632], [7.605, 8.576, 10.45], [4.843, 2.585, 11.372], [1.697, 7.447, 10.221], [2.17, 10.052, 10.435], [9.18, 1.547, 6.353], [5.499, 9.981, 10.174], [6.654, 5.392, 6.608], [1.09, 3.654, 12.194], [1.247, 0.762, 16.498], [1.204, 1.643, 9.105], [9.332, 9.743, 12.881], [10.235, 6.088, 13.041], [5.136, 1.643, 12.611], [8.931, 4.123, 12.254], [7.882, 5.614, 7.614], [3.874, 9.891, 6.638], [2.011, 6.292, 9.103], [7.69, 6.057, 18.678], [6.343, 6.193, 10.252], [5.508, 2.968, 6.471], [2.496, 5.764, 12.716], [10.183, 0.298, 6.004], [0.75, 9.684, 6.567], [4.953, 0.424, 5.935], [7.669, 7.092, 9.902], [9.308, 1.839, 7.952], [2.364, 4.605, 11.594], [10.094, 10.436, 10.352], [3.643, 3.655, 11.691], [0.666, 5.363, 5.495], [6.073, 1.426, 6.617], [3.725, 6.947, 6.8], [9.153, 5.271, 6.769], [5.13, 4.514, 8.609], [2.066, 4.952, 10.026], [10.084, 3.183, 11.662], [10.303, 4.247, 6.31], [4.221, 5.457, 6.343], [9.98, 3.336, 10.075], [0.968, 0.084, 9.519], [7.742, 0.545, 11.25], [6.296, 4.64, 9.724], [3.804, 10.355, 8.202], [9.92, 1.709, 12.259], [2.442, 7.147, 5.864], [4.506, 8.368, 6.563], [0.769, 9.697, 8.2], [0.193, 8.203, 6.101], [6.766, 9.776, 11.106], [2.408, 10.123, 16.643], [7.91, 7.113, 8.264], [4.909, 0.551, 9.152], [3.825, 8.416, 11.548], [7.689, 4.542, 8.835], [4.369, 1.801, 10.009], [3.37, 6.848, 8.397], [6.192, 9.324, 12.577], [8.859, 6.381, 10.764], [9.299, 0.294, 11.698], [0.672, 6.078, 23.761], [0.664, 2.076, 22.192], [0.672, 4.601, 22.377], [4.17, 0.824, 23.773], [5.962, 8.263, 20.462], [2.181, 9.829, 18.753], [2.422, 4.927, 24.193], [0.714, 2.107, 20.045], [4.692, 5.625, 19.13], [7.627, 0.823, 17.791], [5.92, 3.487, 22.667], [5.922, -0.325, 24.199], [0.668, 0.82, 23.772], [7.668, 9.854, 22.378], [4.19, 9.857, 18.966], [2.507, 3.213, 20.635], [2.337, 8.566, 20.446], [9.454, 0.957, 19.893], [6.048, 5.857, 17.497], [4.306, 1.566, 20.148], [7.67, 6.076, 23.763], [4.167, 7.324, 22.185], [0.67, 9.856, 22.371], [9.404, 4.651, 19.003], [2.419, 2.117, 24.147], [7.665, 2.077, 22.187], [2.782, 7.754, 17.853], [1.557, 6.384, 16.753], [5.923, 7.367, 24.14], [7.669, 0.825, 23.771], [4.171, 9.852, 22.384], [2.42, 3.485, 22.671], [9.371, 3.345, 20.574], [0.915, 1.024, 18.116], [9.423, 8.59, 20.602], [7.992, 3.334, 18.384], [5.92, 8.739, 22.668], [9.419, 8.741, 22.657], [6.177, 9.785, 18.227], [2.953, 4.458, 19.137], [5.517, 9.836, 16.368], [4.171, 6.072, 23.768], [2.414, 7.37, 24.138], [9.412, 2.121, 24.149], [7.666, 7.327, 22.178], [0.57, 7.345, 20.024], [-0.049, 6.287, 18.05], [9.421, 4.932, 24.191], [4.169, 4.6, 22.378], [2.235, 6.127, 19.923], [9.42, 7.372, 24.128], [4.1, 7.527, 19.696], [4.167, 2.073, 22.188], [2.419, 8.738, 22.663], [2.689, 7.098, 15.152], [5.86, 3.053, 20.539], [9.489, 6.07, 20.432], [8.029, 8.762, 18.395], [7.851, 7.469, 20.126], [9.421, -0.323, 24.189], [5.92, 4.925, 24.191], [0.069, 7.415, 15.628], [10.277, 0.188, 16.106], [7.603, 2.082, 19.927], [2.416, -0.325, 24.192], [0.364, 8.864, 18.54], [7.67, 4.604, 22.376], [0.672, 7.326, 22.174], [5.917, 2.118, 24.142], [9.418, 3.489, 22.672], [6.121, 0.642, 19.852], [1.448, 8.66, 12.576], [9.433, -0.089, 18.264], [1.647, 3.519, 14.404], [9.033, 7.581, 16.911], [2.788, 4.847, 17.172], [3.862, 2.597, 18.483], [9.192, 5.117, 14.922], [7.787, 6.055, 13.379], [5.769, 4.065, 16.795], [3.489, 3.974, 14.654], [4.016, 3.106, 16.472], [1.106, 7.237, 13.798], [6.856, 7.289, 14.629], [8.666, 3.442, 15.502], [5.24, 6.681, 15.737], [5.256, 7.02, 13.201], [7.446, 1.008, 14.756], [8.881, 10.26, 14.716], [7.206, 2.443, 16.385], [5.391, 7.808, 18.009], [7.838, 6.159, 16.113], [5.24, 1.851, 15.75], [3.995, 5.841, 14.273], [0.742, 4.943, 15.333], [2.317, 0.77, 20.193], [1.813, 2.038, 15.709], [8.046, 8.649, 15.46], [5.552, 0.583, 14.354], [4.019, 8.555, 16.248], [4.258, 9.284, 14.165], [0.764, 3.752, 18.836]]}, "run_times": ["melt and quench of 2 cells with the learned potential PET-MAD, 64 runs (174 atoms): 2,165 to 7,647 s each on 4 vCPUs (AMD EPYC, Intel Xeon).", "r²SCAN relaxation, 128 runs (174 atoms): 92 to 1,336 s each on 16 vCPUs (AMD EPYC, Intel Xeon).", "HSE06 single point, 4 runs (174 atoms): 486 to 856 s each on 16 vCPUs (AMD EPYC, Intel Xeon)."]}